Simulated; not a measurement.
{"formula": "BaSr3Pd", "space_group": "Pmn2_1", "property": "electric field gradients and quadrupole couplings", "method": {"name": "r²SCAN+rVV10", "program": "our DFT code", "known_error": "These runs use our DFT code's usual PAW data, as the ground state did."}, "notes": ["The gradients are for atoms at rest. Vzz is the tensor's principal value of largest size. A coupling is the size of eQVzz/h, for the isotope's tabulated quadrupole moment Q (Stone, IAEA, INDC(NDS)-0833, 2021). A site's number counts its element's sites in the structure's order.", "The gradients are those of the magnetic state, whose order, uneven filling of the orbitals or slight distortion can give a site a gradient or an asymmetry that the structure's symmetry forbids. Where it makes a site's atoms differ, the largest is given. An NQR line leaves out the hyperfine field of that order, which would split it."], "caution": "Some of these results are doubtful; see the notes after them.", "values": {"sites": {"Ba": {"Vzz_1e21_V_per_m2": -4.72, "asymmetry": 0.06, "Vzz_axis": "at 14° to its shortest bond (to Pd)", "isotope": "137Ba", "quadrupole_coupling_size_MHz": 27.0, "highest_NQR_line_MHz": 13.5}, "Sr1": {"Vzz_1e21_V_per_m2": -4.43, "asymmetry": 0.28, "isotope": "87Sr", "quadrupole_coupling_size_MHz": 32.6, "highest_NQR_line_MHz": 5.41}, "Sr2": {"Vzz_1e21_V_per_m2": -5.99, "asymmetry": 0.19, "isotope": "87Sr", "quadrupole_coupling_size_MHz": 44.2, "highest_NQR_line_MHz": 7.35}, "Pd": {"Vzz_1e21_V_per_m2": 3.33, "asymmetry": 0.45, "isotope": "105Pd", "quadrupole_coupling_size_MHz": 53.1, "highest_NQR_line_MHz": 15.4}}}, "structure": {"cell": {"a": 8.619, "b": 7.529, "c": 7.219}, "sites": [["Ba", "2a", 0, 0.167, 0], ["Sr", "2a", 0, 0.8229, 0.4869], ["Sr", "4b", 0.2489, 0.3405, 0.4915], ["Pd", "2a", 0, 0.5023, 0.2411]], "relaxed_in": "r²SCAN+rVV10", "starting_structure": "a calculated one from the Alexandria database"}, "ground_state": {"method": "r²SCAN+rVV10", "program": "our DFT code", "energy_above_hull_meV_per_atom": 6, "magnetic_order": "ferromagnetic", "kind_of_order_is_decided_in_this_method": false}, "notes_on_the_results": {"notes": ["Among the atoms of Ba, Vzz lies along 2 different directions.", "The gradient at Pd is what is left of large parts that cancel. In our repeats of gradients over 0.3 × 10²¹ V/m² that passed our other checks, our DFT code's and VASP's sizes differed by over a quarter at 3 of 36 sites of Pd.", "At Sr1, Sr2 and Pd, a coarser mesh of k-points may change the gradient by up to a quarter, or by 0.04 × 10²¹ V/m² where it is small.", "The remaining notes are on the crystal's structure and ground state.", "The magnetic order is undecided, since no order with opposed spins was tried. DFT often gives a metal weak moments that the real one lacks, so this one's may not be real."]}, "run_times": {"this_property": ["Our DFT code, r²SCAN+rVV10 single point with electric field gradients (10 atoms, 864 k-points, spin-polarised): 6.5 min on 16 vCPUs (Intel Xeon).", "Our DFT code, r²SCAN+rVV10 single point with electric field gradients on a coarser k-mesh as a check (10 atoms, 420 k-points, spin-polarised): 5.2 min on 16 vCPUs (Intel Xeon).", "Together these used 3.1 vCPU-hours."]}}